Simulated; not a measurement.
{"formula": "CdAl2Te4", "space_group": "I-4", "property": "point defect", "of": {"defect": "Te vacancy"}, "method": {"name": "HSE06 supercell at one k-point, with the atoms held where r²SCAN+rVV10 left them after a search in PBEsol, and corrected for its size", "program": "VASP 6.6.1, with our DFT code for the band gap and the permittivities, and pydefect 0.10.1 for the correction", "known_error": "Seven anion vacancies' levels were 0.5 eV from measured ones on average."}, "notes": ["Charges from +2 to −2 were calculated, in a supercell of 56 atoms whose images lie 12.4 Å apart. There, at one mean-value k-point, away from Γ, VASP relaxed 14 defect structures with PBEsol, and then, with r²SCAN+rVV10, the best at each charge that the defect held. A relaxation stops, often at its first step in the second functional, once it is predicted to gain under 4 meV more in the first or 8 meV in the second, and that gain is counted. One that runs out of steps may have up to 50 meV left. The size correction (after Kumagai and Oba) uses a static permittivity of 9.5 to 9.6 by axis.", "Only the nearest neighbours are listed, so longer bonds may be left out.", "The remaining notes are on the crystal's structure and ground state.", "The gap in r²SCAN+rVV10 is typically 20 to 30% too narrow, by our tests.", "With spin–orbit coupling a gap in r²SCAN+rVV10 is usually too narrow, so it needn't be nearer the real one than the gap without."], "caution": "Some of these results are doubtful; see the notes after them.", "values": {"host_band_gap_eV": 2.57, "stable_charges": [2, 0, -1, -2], "transition_levels": [{"charges": "+2/0", "above_valence_band_eV": 0.84, "below_conduction_band_eV": 1.74}, {"charges": "0/-1", "above_valence_band_eV": 1.68, "below_conduction_band_eV": 0.89}, {"charges": "-1/-2", "above_valence_band_eV": 1.84, "below_conduction_band_eV": 0.73}]}, "structure": {"cell": {"a": 6.193, "c": 11.782}, "sites": [["Cd", "2a", 0, 0, 0], ["Al", "2b", 0, 0, 0.5], ["Al", "2c", 0, 0.5, 0.25], ["Te", "8g", 0.2261, 0.2455, 0.6378]], "relaxed_in": "r²SCAN+rVV10", "starting_structure": "a calculated one from the Materials Project"}, "ground_state": {"method": "r²SCAN+rVV10", "program": "our DFT code", "energy_above_hull_meV_per_atom": 0, "magnetic_order": "none"}, "notes_on_the_results": {"notes": ["VASP then ran HSE06 on six of the defect's structures and on the perfect cell, with the atoms held. Those are the states that were stable in r²SCAN or might become so, and the hybrid hasn't tested any other charge. The valence-band top is the perfect cell's highest level, moved by r²SCAN's step from its k-point to the true top, and the gap of 2.6 eV is HSE06's by our DFT code. These values leave out spin–orbit coupling, which narrows the ground state's gap by 0.26 eV.", "As the Fermi level rises through the gap, the defect's charge goes from +2 to 0, then −1, then −2. (+2/0) lies 0.84 eV above the valence-band top and 1.74 eV below the conduction-band bottom. It takes more than one electron at once (negative U), and there the charge +1 lies 0.40 eV higher. (0/−1) lies 1.68 eV above the valence-band top and 0.89 eV below the conduction-band bottom. (−1/−2) lies 1.84 eV above the valence-band top and 0.73 eV below the conduction-band bottom.", "Counting from the valence-band top, the study from r²SCAN+rVV10's energies, in the same gap, has (+2/0) at 0.74 eV; (0/−1) at 1.50 eV; (−1/−2) at 1.89 eV.", "At a charge of +2, its 2 nearest Al (at first 2.63 Å away) move about 0.75 Å outwards, and its nearest Cd (at first 2.83 Å away) moves about 0.65 Å outwards. At a charge of 0, its 2 nearest Al (at first 2.63 Å away) move about 0.5 Å inwards, and its nearest Cd (at first 2.83 Å away) moves about 0.6 Å outwards. At a charge of −1, with one unpaired electron and 61% of the atoms' spin on two Al, one Te and one Cd, one Cd atom nearby moves 1.7 Å towards the site, and then has 2 Al at 2.80 Å and 2 Te at 3.10 to 3.27 Å. At a charge of −2, one Cd atom nearby moves 2.0 Å towards the site, and then has 2 Al at 2.61 to 2.66 Å.", "The charge −1 is stable by only 0.08 eV, which is within this method's error, so it may not be stable at all. HSE06 often makes so wide a gap too narrow, by a few tenths of an eV or, in the widest, by over 2 eV, so levels may lie further from one edge or both than is given, and one just inside the true gap may be missed."]}, "run_times": {"this_property": ["Our DFT code, r²SCAN single point, 2 runs (7 atoms): 9 s (4×4×4 k-mesh) and 17 s (200 k-points) on 4 vCPUs (AMD EPYC).", "Our DFT code, r²SCAN single point with band energies, 2 runs (7 atoms, 4×4×4 k-mesh): 11 s (bands at 26 k-points) and 18 s (bands at 62 k-points) on 4 vCPUs (AMD EPYC).", "Our DFT code, HSE06 single point with band energies (7 atoms, 4×4×4 k-mesh, bands at 2 k-points): 56 s on 16 vCPUs (AMD EPYC).", "Our DFT code, r²SCAN single point with band energies (7 atoms, 75 k-points, bands at 4 k-points): 9 s on 4 vCPUs (Intel Xeon 6975P-C).", "Our DFT code, r²SCAN DFPT Γ-point phonons, permittivity and Born charges with their ground state (7 atoms, 75 k-points, 7×7×7 k-mesh for the density and further k-points of its own for the field's response): 2.2 min on 4 vCPUs (AMD EPYC 9R45).", "pydefect, finite-size charge corrections, 26 runs: 2 to 4 s each on 4 vCPUs, summing to 61 s.", "Its runs, timed or not, include those on the perfect crystal, and the semilocal search for the defect's structures."]}}